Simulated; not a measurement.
{"formula": "Ba2CuBr6", "space_group": "P2_1/c", "property": "relaxed structure and formation energy", "method": {"name": "r²SCAN+rVV10", "program": "dft"}, "notes": ["A learned potential took the relaxation's first steps, and DFT finished it. No distortion of lower symmetry was looked for, except any that an order of spins or orbitals brings, so the crystal may be unstable against one.", "The hull is built from a list of measured and predicted phases of these elements, in the same method. Most of those were relaxed by a learned potential and then loosely by DFT, which in a few left the potential's cell as it was.", "In our tests the cohesive energies of 22 transition metals missed by 0.4 eV per atom on average, and a compound carries its elements' errors in proportion.", "A label such as Br1 counts that element's sites, in the structure's order.", "The formation energy is relative to bcc Ba, fcc Cu and solid Br₂.", "Our list of phases has no other structure of this formula, so none was compared.", "Without a U, the gap in r²SCAN+rVV10 of a compound with moments on an open d shell can be several times too narrow.", "r²SCAN+rVV10 can choose the wrong magnetic order, or give one to a crystal that really has none."], "caution": "Some of these results are doubtful; see the notes after them.", "values": {"formation_energy_eV_per_atom": -1.829, "energy_above_hull_meV_per_atom": 16, "cohesive_energy_eV_per_atom": 3.77, "band_gap_eV": 0.87, "gap_is_direct": false, "least_direct_gap_eV": 0.92, "density_g_per_cm3": 4.8, "volume_Å3_per_atom": 31.41, "magnetic_order": "ferromagnetic", "kind_of_order_is_decided_in_this_method": false, "net_moment_μB_per_formula_unit": 1.0, "dimensions_of_bonding": 3, "is_polar": false, "nearest_neighbours_Å": {"Cu–Br": 2.43, "Ba–Br": 3.25}, "neighbours": {"Ba": "9 Br at 3.25 to 3.69 Å", "Cu": "6 Br (2 at 2.43, 2 at 2.51 and 2 at 2.98 Å) [CuBr₆ octahedron, uneven bonds, angles 84 to 96°]", "Br1": "1 Cu at 2.43 Å and 3 Ba (1 at 3.33, 1 at 3.35 and 1 at 3.69 Å)", "Br2": "1 Cu at 2.98 Å and 3 Ba (1 at 3.25, 1 at 3.30 and 1 at 3.31 Å)", "Br3": "1 Cu at 2.51 Å and 3 Ba (1 at 3.28, 1 at 3.29 and 1 at 3.39 Å)"}, "lowest_mixture_of_other_formulas": [{"formula": "BaBr2", "space_group": "Pnma", "share_of_atoms": 0.667, "formation_energy_eV_per_atom": -2.556, "structure_is_from": "the Materials Project"}, {"formula": "CuBr2", "space_group": "C2/m", "share_of_atoms": 0.333, "formation_energy_eV_per_atom": -0.422, "structure_is_from": "the Materials Project"}], "energy_above_that_mixture_meV_per_atom": 16}, "structure": {"cell": {"a": 6.717, "b": 8.476, "c": 11.897, "beta": 123.42}, "sites": [["Ba", "4e", 0.2934, 0.1122, 0.7384], ["Cu", "2a", 0, 0, 0], ["Br", "4e", 0.1587, 0.01, 0.2396], ["Br", "4e", 0.2254, 0.6832, 0.046], ["Br", "4e", 0.3516, 0.1536, 0.0389]], "relaxed_in": "r²SCAN+rVV10", "before_relaxation": {"source": "a calculated one from the Alexandria database", "space_group": "P2_1/c", "cell": {"a": 6.879, "b": 8.823, "c": 12.085, "beta": 123.74}, "sites": [["Ba", "4e", 0.2904, 0.1185, 0.7364], ["Cu", "2a", 0, 0, 0], ["Br", "4e", 0.1478, 0.015, 0.2365], ["Br", "4e", 0.228, 0.6768, 0.0524], ["Br", "4e", 0.3498, 0.1436, 0.0418]]}}, "notes_on_the_results": {"notes": ["The lowest orders that were compared lie within 1 meV per magnetic atom of each other, so in this method the crystal would order only below about 10 K, if at all, unless other pairs of spins couple more strongly.", "Through its 9 Br, Ba shares faces with 2 Ba and 2 Cu, edges with 2 Ba and 1 Cu, and corners with 8 Ba and 1 Cu. Through its 6 Br, Cu shares faces with 4 Ba, edges with 2 Ba, and corners with 2 Ba.", "The relaxed crystal is itself among the listed phases, one from Alexandria.", "The magnetic order is undecided, since the lowest states are too close to rank with confidence.", "The band gap runs from the top of the valence bands at Γ in the majority spin to the bottom of the conduction bands at the zone-boundary point k = (0.5, 0, 0) in the other. The least direct gap within one spin lies at Γ. Here k is in the reciprocal axes of the conventional cell."], "on_the_method": {"known_error": "On compounds with a large volume per atom in our tests, it missed measured formation enthalpies by 0.06 eV per atom and volumes by 1.7% on average. Its competing phases and elements may have used any of our builds. Put on one zero, their energies agreed within 0.13 meV per atom in nine of ten, but about one magnetic run in fifty ended in another state."}}, "run_times": {"relaxation_and_ground_state": ["The learned potential PET-MAD, first guess at the structure, which DFT may not use (18 atoms): 8 s on 4 vCPUs (AMD EPYC).", "r²SCAN+rVV10 single point, 13 runs (spin-polarised): from 5 s (18 atoms, 24 k-points, light settings) to 34 s (36 atoms, 36 k-points) on 16 vCPUs, summing to 3.1 min.", "r²SCAN+rVV10 single point (18 atoms, 24 k-points, light settings): 19 s on 4 vCPUs (Intel Xeon).", "r²SCAN+rVV10 relaxation (18 atoms, 36 k-points, spin-polarised, 5 steps): 24 s on 16 vCPUs (Intel Xeon).", "r²SCAN+rVV10 single point with band energies, 2 runs (18 atoms, 72 k-points, spin-polarised): 27 s (bands at 87 k-points) and 48 s (bands at 31 k-points) on 16 vCPUs.", "Together these used 78 vCPU-minutes."]}}